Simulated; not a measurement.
{"formula": "Ti2Pt2InSb", "space_group": "I-42d", "property": "lattice thermal conductivity", "of": {"temperature_K": 300}, "method": {"name": "the phonons' Boltzmann equation with three-phonon, four-phonon and isotope scattering, and wave-like tunnelling between branches, on forces from r²SCAN", "program": "The DFT code, phono3py 4.13 and FourPhonon 1.3, with our own scripts for the force constants", "known_error": "In our test of r²SCAN near 300 K on 44 crystals that are bonded in three dimensions, it lay typically 13% above single crystals' measured values and 50% above polycrystals', and one in ten was off by a factor of 2."}, "notes": ["The conductivity is a mean over directions, for the perfect lattice as it is at 0 K, whether or not that survives to this temperature.", "The force constants were fitted to the forces in 118 randomly displaced supercells, with Born charges found by perturbation theory with r²SCAN.", "The strongest bonds set the cubic forces' share, which says little of a loosely held atom.", "The carriers' medians are weighted by the heat that each mode carries, and that of the free path needn't be the product of the other two. These medians follow whichever modes still carry the heat, so more scattering can raise them.", "Branches are counted from the lowest at each wavevector.", "The phonons' mesh has 810 wavevectors, and a listed mode's share of the heat is that of all its equivalent wavevectors together. The modes nearest Γ also stand for the longer waves that the mesh misses, so their shares, and those of the lowest frequencies, depend on the mesh.", "Tunnelling between branches is in the conductivity, and is left out of the shares of the heat and of the medians.", "The crystal is taken as perfectly ordered, and any mixing of its elements on one kind of site, as in a solid solution, would usually lower the conductivity, and greatly if their masses differ widely.", "Wavevectors q are in the reciprocal axes of the conventional cell.", "The values leave out spin–orbit coupling.", "The remaining notes are on the crystal's structure and ground state.", "In an intermetallic compound, boride, carbide or silicide of a transition metal, the gap in r²SCAN can be too wide as well as too narrow.", "With spin–orbit coupling a gap in r²SCAN is usually too narrow, so it needn't be nearer the real one than the gap without."], "values": {"conductivity_W_per_m_K": 14, "conductivity_by_axis_W_per_m_K": {"a": 14, "b": 14, "c": 13}, "isotopically_pure_conductivity_W_per_m_K": 14, "conductivity_in_100_nm_grains_W_per_m_K": 6.2, "conductivity_by_axis_within_one_100_nm_grain_W_per_m_K": {"a": 6.3, "b": 6.3, "c": 5.9}, "frequency_below_which_heat_is_carried_in_100_nm_grains_cm-1": {"50%": 66, "90%": 149}, "percent_of_heat_by_the_lowest_three_branches_in_100_nm_grains": 61, "lattice_thermal_diffusivity_mm2_per_s": 6.9, "isochoric_heat_capacity_MJ_per_m3_K": 1.97, "heat_carriers": {"median_free_path_nm": 150, "median_speed_km_per_s": 2.4, "median_lifetime_ps": 43, "percent_of_heat_capacity_that_carries_half_the_heat": 0.83}, "frequency_below_which_heat_is_carried_cm-1": {"50%": 48, "90%": 99}, "percent_of_heat_by_frequency_cm-1": {"0 to 20": 11, "20 to 40": 31, "40 to 60": 21, "60 to 80": 19, "80 to 100": 8, "100 to 120": 4, "120 to 140": 1, "140 to 160": 2, "over 160": 4}, "percent_of_heat_by_branch": {"1": 25, "2": 23, "3": 31, "4": 3, "5": 3, "6": 1, "7 to 36": 15}, "modes_that_carry_the_most_heat": [{"branch": 3, "at": "q = (1/9, 0, 0)", "equivalent_wavevectors": 4, "frequency_cm-1": 27, "speed_km_per_s": 4.5, "lifetime_ps": 240, "percent_of_heat": 6.0}, {"branch": 3, "at": "q = (1/9, 0, 1/5)", "equivalent_wavevectors": 8, "frequency_cm-1": 38, "speed_km_per_s": 4.5, "lifetime_ps": 93, "percent_of_heat": 3.8}, {"branch": 2, "at": "q = (1/9, 0, 0)", "equivalent_wavevectors": 4, "frequency_cm-1": 15, "speed_km_per_s": 2.5, "lifetime_ps": 370, "percent_of_heat": 2.9}, {"branch": 1, "at": "q = (1/9, 0, 0)", "equivalent_wavevectors": 4, "frequency_cm-1": 15, "speed_km_per_s": 2.5, "lifetime_ps": 370, "percent_of_heat": 2.8}, {"branch": 3, "at": "q = (0, 0, 1/5)", "equivalent_wavevectors": 2, "frequency_cm-1": 24, "speed_km_per_s": 4.5, "lifetime_ps": 260, "percent_of_heat": 2.7}, {"branch": 2, "at": "q = (1/9, 0, 1/5)", "equivalent_wavevectors": 8, "frequency_cm-1": 20, "speed_km_per_s": 2.5, "lifetime_ps": 210, "percent_of_heat": 2.6}, {"branch": 3, "at": "q = (2/9, 1/9, 1/5)", "equivalent_wavevectors": 16, "frequency_cm-1": 65, "speed_km_per_s": 4.0, "lifetime_ps": 42, "percent_of_heat": 2.0}, {"branch": 3, "at": "q = (1/9, 1/9, 1/5)", "equivalent_wavevectors": 8, "frequency_cm-1": 47, "speed_km_per_s": 4.4, "lifetime_ps": 50, "percent_of_heat": 1.8}], "heat_capacity_weighted_anharmonic_linewidth_percent_of_frequency": 0.59, "cubic_forces_at_classical_thermal_displacements_percent_of_harmonic": 15, "four_phonon_percent_of_heat_carrying_phonons_scattering": 5, "tunnelling_percent_of_conductivity": 3}, "structure": {"cell": {"a": 6.185, "c": 12.414}, "sites": [["Ti", "8c", 0, 0, 0.245], ["Pt", "8d", 0.2559, 0.25, 0.125], ["In", "4a", 0, 0, 0], ["Sb", "4b", 0, 0, 0.5]], "relaxed_in": "r²SCAN", "starting_structure": "a calculated one from the Open Quantum Materials Database"}, "ground_state": {"method": "r²SCAN", "program": "dft", "energy_above_hull_meV_per_atom": 0, "magnetic_order": "none"}, "notes_on_the_results": {"notes": ["The conductivity would be 5% higher without four-phonon scattering, and 1% lower in the relaxation-time approximation.", "Our own correction for the longest sound waves, which phono3py's mesh samples poorly, gives 13% of the conductivity.", "The grains' walls are taken to scatter every phonon. The conductivity in grains includes 0.36 W/(m K) of tunnelling, which was calculated again with the walls' scattering added to the modes' widths. The values by axis within one grain include tunnelling.", "By the fitted force constants, the lowest optical mode at Γ is 85 cm⁻¹, moving the atoms mostly perpendicular to c, with 64% of its kinetic energy on Pt, 25% on In and 11% on Sb; and the lowest mode of the waves that double the cell, at the zone-boundary point q = (0, 0, 1), is 60 cm⁻¹, moving the atoms mostly perpendicular to c, with 59% of its kinetic energy on Pt, 17% on In and 17% on Sb. A mode can be low because its atoms are heavy, so these shares needn't show which atom is held most loosely.", "A separate calculation of its harmonic spectrum, by frozen waves, found no imaginary mode at its own wavevectors."]}, "run_times": {"this_property": ["Drawing of randomly displaced supercells: 2 s on 4 vCPUs (AMD EPYC).", "r²SCAN single point, 112 runs: from 10 s (36 atoms, 12 k-points) to 44 s (60 atoms, 16 k-points) on 16 vCPUs (AMD EPYC), summing to 40 min.", "r²SCAN single point, 10 runs (36 atoms, 9 k-points): 27 to 38 s each on 4 vCPUs (AMD EPYC), summing to 5.3 min.", "r²SCAN DFPT permittivity and Born charges with their ground state (12 atoms, 5×5×5 k-mesh, further k-points of its own for the field's response): 28 s on 16 vCPUs (AMD EPYC).", "phono3py and FourPhonon, phonon Boltzmann transport with three-phonon scattering and randomly sampled four-phonon processes, after a fit of force constants to given forces (12 atoms, 810 three-phonon q-points): 4.3 min on 16 vCPUs (AMD EPYC).", "Together these used 12 vCPU-hours."]}}